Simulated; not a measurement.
{"formula": "La2Cu2Al3", "space_group": "C2/m", "property": "Bader charges", "method": {"name": "r²SCAN, with Bader's analysis of the density", "program": "our DFT code", "known_error": "In our tests on over 100 crystals, our DFT code's and VASP's mean charges of an element differed by 0.01 e in the median, and by about 0.3 e at most, in perchlorates, where our DFT code's match a calculation with all the electrons."}, "notes": ["Sites are numbered by element in the order of the structure's list, and are given only where an element's atoms differ by 0.05 e or more.", "A Bader charge is not an oxidation state: in a salt it's usually smaller, and in an alloy it also counts how the atoms share the space.", "Our own script averages the atoms' charges, and gives any maximum of the density on a bond between two like atoms of a non-metal or metalloid to those atoms.", "Electrons between the atoms, as in an electride, count as an atom's unless the density has a maximum there."], "structure": {"cell": {"a": 11.265, "b": 4.163, "c": 7.383, "beta": 123.11}, "sites": [["La", "4i", 0.3724, 0, 0.2355], ["Cu", "4i", 0.3655, 0, 0.8014], ["Al", "2a", 0, 0, 0], ["Al", "4i", 0.1552, 0, 0.4324]], "relaxed_in": "r²SCAN", "starting_structure": "a calculated one from the Alexandria database"}, "values": {"mean_charges_e": {"La": 1.16, "Cu": -1.72, "Al": 0.38}, "charges_of_unlike_sites_e": {"Al1": 0.51, "Al2": 0.32}, "mean_basin_volumes_Å3": {"La": 24.7, "Cu": 22.6, "Al": 16.8}}, "ground_state": {"method": "r²SCAN", "program": "our DFT code", "energy_above_hull_meV_per_atom": 33, "magnetic_order": "none"}, "run_times": {"this_property": ["Our DFT code, r²SCAN single point with Bader charges (7 atoms, 672 k-points): 12 s on 16 vCPUs (AMD EPYC)."]}}